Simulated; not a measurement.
{"formula": "Ca2Au2Al6Si3", "space_group": "I4mm", "property": "orbital make-up of the electronic states", "method": {"name": "r²SCAN, with Löwdin's projections of the states", "program": "our DFT code", "known_error": "In our tests on 61 crystals, our DFT code and VASP agreed within 0.05 eV on a centre and 1 point on a share nine times in ten, but another choice of orbitals often changes a share by 10 to 60% of itself, and typically moves a centre by 0.1 eV, or by 0.3 for an early metal's d and 0.7 for a metal's p."}, "notes": ["Our DFT code projects the states on free atoms' orbitals, made orthogonal by Löwdin's method, and our own script averages over energy, so counts and shares are approximate.", "A shell's centre is the mean energy of the middle 80% of its filled states, over all its element's atoms, and its marks are the means around their 10% and 90% points. Its count includes its share of the bonds, so a formally empty shell has one too.", "Energies are from the Fermi level, and states are counted down to −12 eV, or −17 for Al 3p and Si 3p. A shell may have gaps between its marks, so its centre is a mean and needn't be a level. Weight in a distant band can pull a mark far out, and the centre too.", "Densities of states are of both spins, and are converged to about 5%, except beside narrow peaks and in dips. Those at the Fermi level are averaged over about 0.1 eV, so beside a steep edge they take in its tail.", "The rest of the states lies in shells that aren't named, such as most elements' outer s, or in no orbital, as between the atoms. Most metals' empty p shells aren't projected on, so their neighbours' counts and shares take in part of that weight.", "The empty d shell of Ca is projected on for the shares, and not for the counts.", "The d shell of Ca is wide enough to take in part of the neighbours' states, so its weight at the Fermi level can be too high.", "These states are calculated without spin–orbit coupling, which would split Au 5d."], "values": {"filled_shells": {"Au 5d": {"electrons_per_atom": 9.5, "centre_eV": -6.35, "lower_mark_eV": -7.5, "upper_mark_eV": -4.9}, "Al 3p": {"electrons_per_atom": 2.2, "centre_eV": -4.44, "lower_mark_eV": -9.4, "upper_mark_eV": -0.9}, "Si 3p": {"electrons_per_atom": 3.3, "centre_eV": -4.0, "lower_mark_eV": -7.4, "upper_mark_eV": -1.4}}, "states_at_the_fermi_level_per_eV_per_atom": 0.29, "mean_states_per_eV_per_atom_in_ranges_from_the_fermi_level": {"−1.5 to 0 eV": 0.27, "−0.3 to 0 eV": 0.25, "0 to 0.3 eV": 0.32, "0 to 1.5 eV": 0.39}, "shares_at_the_fermi_level_percent": {"Al 3p": 33, "Ca 3d": 15, "Si 3p": 14, "Au 5d": 3, "the rest": 36}, "states_at_the_fermi_level_per_eV_per_atom_of_its_element": {"Ca 3d": 0.28, "Au 5d": 0.051, "Al 3p": 0.2, "Si 3p": 0.17}}, "structure": {"cell": {"a": 4.237, "c": 27.371}, "sites": [["Ca", "2a", 0, 0, 0], ["Ca", "2a", 0, 0, 0.2987], ["Au", "2a", 0, 0, 0.1449], ["Au", "2a", 0, 0, 0.7559], ["Al", "4b", 0, 0.5, 0.0936], ["Al", "4b", 0, 0.5, 0.2018], ["Al", "4b", 0, 0.5, 0.3982], ["Si", "2a", 0, 0, 0.4506], ["Si", "2a", 0, 0, 0.5387], ["Si", "2a", 0, 0, 0.8461]], "relaxed_in": "r²SCAN", "starting_structure": "a calculated one, made by putting other elements into a structure from the Materials Project or the Crystallography Open Database and relaxing it with the learned potential PET-OMat"}, "ground_state": {"method": "r²SCAN", "program": "our DFT code", "energy_above_hull_meV_per_atom": 57, "magnetic_order": "none"}, "notes_on_the_results": {"notes": ["Within 1.5 eV of the Fermi level the density of states, per eV and atom and averaged over about 0.1 eV, is highest (0.54) at +1.25 eV. Within 1.5 eV of the Fermi level it is lowest (0.23) at −1.05 eV."]}, "run_times": {"this_property": ["Our DFT code, r²SCAN single point with density of states, 2 runs (13 atoms, 9×9×9 k-mesh, 16×16×16 k-mesh for the density of states): 59 to 69 s each on 16 vCPUs (AMD EPYC).", "Of these, the runs added for the analysis of the shells (methods run: r²SCAN) used 16 vCPU-minutes.", "Of these, the runs added for the analysis of the Fermi level (methods run: r²SCAN) used 18 vCPU-minutes.", "A calculation may also rest on runs that weren't added for it."]}}